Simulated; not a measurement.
{"series": "Capture at the (+2/+1) level of v_In in crystalline InGaZnO₄, with Ga and Zn ordered in rows, alone and with a neighbouring defect", "what_changes": "the neighbour", "about": "These values are gathered from the members' own records, and the series may have further members that aren't given here. A pair of members is compared in the methods that have both. The methods disagree on it if two put it in opposite orders, each by more than any stated margin, and it's otherwise too close to tell if one is within that margin. Signs are counted likewise. A percentage is null where the mean size is within the margin. Agreement between methods doesn't show that they're right.", "quantities": [{"quantity": "the level above the valence band, in eV", "methods_and_checks": ["DFT, in supercells of 120 to 224 sites, with the screened hybrid HSE06, r²SCAN with 1/ε∞ of exact exchange (DD-r²SCAN), the middle-range hybrid HISS and plain r²SCAN. Each has its own band edges and its own curves, along the line between the two charges' minima. A small v is a vacancy. HSE06's levels passed their lab check, missing 55 measured ones, mostly in Si, Ge and GaN, by 0.13 eV on average (10% of the gap), while HISS's and r²SCAN's failed it. HSE06's differences within a host missed by 0.14 eV, nearly their own mean size, its only three in oxides were about 0.4 eV too shallow, and no gate oxide or silicon nitride was checked."], "members": [{"member": "v_In–H_i", "note": "It lies on site 2 of In's 2 kinds (6 O at a mean 2.19 Å in the crystal). Its own record has further notes. Its +2 is a form that was reached from a neighbouring charge, 0.58 eV (19% of the gap) under the search's, and other members may have such a form uncounted. It's outside the gap in r²SCAN. The search for starts, in HSE06 or r²SCAN, met a state well under its own lowest v_In–H_i(+2), at this charge or another, in which the host had rearranged further or another defect had formed. That state wasn't taken as a start.", "HSE06": 0.77, "HISS": 1.22}, {"member": "N_O–v_In", "note": "Its own record has further notes. In N_O–v_In(+2), N has left its site. In N_O–v_In(+1), N has left its site.", "HSE06": 2.23, "DD-r²SCAN": 2.62, "HISS": 2.7, "r²SCAN": 1.18}, {"member": "Si_Ga–v_In", "note": "It lies on site 2 of In's 2 kinds (6 O at a mean 2.19 Å in the crystal). Its own record has further notes. The search for starts, in HSE06 or r²SCAN, met a state well under its own lowest Si_Ga–v_In(+2), at this charge or another, in which the host had rearranged further or another defect had formed. That state wasn't taken as a start.", "HSE06": 0.53, "DD-r²SCAN": 1.2, "HISS": 1.12}, {"member": "Ga_Zn–v_In", "note": "It lies on site 1 of In's 2 kinds (6 O at a mean 2.19 Å in the crystal). Its own record has further notes. It's outside the gap in r²SCAN. The search for starts, in HSE06 or r²SCAN, met a state well under its own lowest Ga_Zn–v_In(+2), at this charge or another, in which the host had rearranged further or another defect had formed. That state wasn't taken as a start.", "HSE06": 0.6, "DD-r²SCAN": 1.28, "HISS": 1.18}, {"member": "Sn_Ga–v_In", "note": "It lies on site 2 of In's 2 kinds (6 O at a mean 2.19 Å in the crystal). Its own record has further notes. It's outside the gap in r²SCAN."}, {"member": "Sn_In–v_In", "note": "It lies on site 2 of In's 2 kinds (6 O at a mean 2.19 Å in the crystal) and site 2 of In's 2 kinds (6 O at a mean 2.19 Å in the crystal). Its own record has further notes. The search for starts, in HSE06 or r²SCAN, met a state well under its own lowest Sn_In–v_In(+2), at this charge or another, in which the host had rearranged further or another defect had formed. That state wasn't taken as a start.", "HSE06": 0.55, "DD-r²SCAN": 1.22, "HISS": 1.15}]}, {"quantity": "the mean of the two charges' relaxation energies, in eV", "methods_and_checks": ["DFT, in supercells of 120 to 224 sites, with the screened hybrid HSE06, r²SCAN with 1/ε∞ of exact exchange (DD-r²SCAN), the middle-range hybrid HISS and plain r²SCAN. Each has its own band edges and its own curves, along the line between the two charges' minima. A small v is a vacancy. These missed their lab check: 20 in HSE06, mostly in GaN, were too large by 0.17 eV on average (53% of their mean), as an offset and not a factor, though changes within a host were good to 28%."], "members": [{"member": "v_In–H_i", "note": "It lies on site 2 of In's 2 kinds (6 O at a mean 2.19 Å in the crystal). Its own record has further notes. Its +2 is a form that was reached from a neighbouring charge, 0.58 eV (19% of the gap) under the search's, and other members may have such a form uncounted. HSE06's, DD-r²SCAN's and HISS's rest on an extended curve.", "HSE06": 1.74, "DD-r²SCAN": 1.92, "HISS": 2.06}, {"member": "N_O–v_In", "note": "Its own record has further notes. In N_O–v_In(+2), N has left its site. In N_O–v_In(+1), N has left its site. HSE06's and r²SCAN's rest on an extended curve.", "HSE06": 1.59, "DD-r²SCAN": 1.69, "HISS": 1.77, "r²SCAN": 1.36}, {"member": "Si_Ga–v_In", "note": "It lies on site 2 of In's 2 kinds (6 O at a mean 2.19 Å in the crystal). Its own record has further notes. HSE06's rests on an extended curve.", "HSE06": 1.13, "DD-r²SCAN": 1.24, "HISS": 1.32}, {"member": "Ga_Zn–v_In", "note": "It lies on site 1 of In's 2 kinds (6 O at a mean 2.19 Å in the crystal). Its own record has further notes. HSE06's and r²SCAN's rest on an extended curve.", "HSE06": 1.1, "DD-r²SCAN": 1.22, "HISS": 1.31}, {"member": "Sn_Ga–v_In", "note": "It lies on site 2 of In's 2 kinds (6 O at a mean 2.19 Å in the crystal). Its own record has further notes. HSE06's and r²SCAN's rest on an extended curve.", "HSE06": 1.11, "DD-r²SCAN": 1.23, "HISS": 1.31}, {"member": "Sn_In–v_In", "note": "It lies on site 2 of In's 2 kinds (6 O at a mean 2.19 Å in the crystal) and site 2 of In's 2 kinds (6 O at a mean 2.19 Å in the crystal). Its own record has further notes. HSE06's rests on an extended curve.", "HSE06": 1.14, "DD-r²SCAN": 1.25, "HISS": 1.33}]}, {"quantity": "the classical barrier to capturing an electron, in eV, where the level is in the gap and the curves give one under 2.5", "methods_and_checks": ["DFT, in supercells of 120 to 224 sites, with the screened hybrid HSE06, r²SCAN with 1/ε∞ of exact exchange (DD-r²SCAN), the middle-range hybrid HISS and plain r²SCAN. Each has its own band edges and its own curves, along the line between the two charges' minima. A small v is a vacancy. These missed their lab check: half of 16 in HSE06 were 0.12 to 2.3 eV where the measured activation energy is under 0.09, so a high one doesn't show that the real capture is slow."], "members": [{"member": "v_In–H_i", "note": "It lies on site 2 of In's 2 kinds (6 O at a mean 2.19 Å in the crystal). Its own record has further notes. Its +2 is a form that was reached from a neighbouring charge, 0.58 eV (19% of the gap) under the search's, and other members may have such a form uncounted.", "HSE06": 0.02}, {"member": "N_O–v_In", "note": "Its own record has further notes. In N_O–v_In(+2), N has left its site. In N_O–v_In(+1), N has left its site. r²SCAN's rests on an extended curve.", "DD-r²SCAN": 0.01, "HISS": 0.02}, {"member": "Si_Ga–v_In", "note": "It lies on site 2 of In's 2 kinds (6 O at a mean 2.19 Å in the crystal). Its own record has further notes. HSE06's and DD-r²SCAN's rest on an extended curve."}, {"member": "Ga_Zn–v_In", "note": "It lies on site 1 of In's 2 kinds (6 O at a mean 2.19 Å in the crystal). Its own record has further notes. HSE06's and DD-r²SCAN's rest on an extended curve."}, {"member": "Sn_Ga–v_In", "note": "It lies on site 2 of In's 2 kinds (6 O at a mean 2.19 Å in the crystal). Its own record has further notes. HSE06's and DD-r²SCAN's rest on an extended curve."}, {"member": "Sn_In–v_In", "note": "It lies on site 2 of In's 2 kinds (6 O at a mean 2.19 Å in the crystal) and site 2 of In's 2 kinds (6 O at a mean 2.19 Å in the crystal). Its own record has further notes. HSE06's and DD-r²SCAN's rest on an extended curve."}]}, {"quantity": "the classical barrier to capturing a hole, in eV, where the level is in the gap and the curves give one under 2.5", "methods_and_checks": ["DFT, in supercells of 120 to 224 sites, with the screened hybrid HSE06, r²SCAN with 1/ε∞ of exact exchange (DD-r²SCAN), the middle-range hybrid HISS and plain r²SCAN. Each has its own band edges and its own curves, along the line between the two charges' minima. A small v is a vacancy. These missed their lab check: half of 16 in HSE06 were 0.12 to 2.3 eV where the measured activation energy is under 0.09, so a high one doesn't show that the real capture is slow."], "members": [{"member": "v_In–H_i", "note": "It lies on site 2 of In's 2 kinds (6 O at a mean 2.19 Å in the crystal). Its own record has further notes. Its +2 is a form that was reached from a neighbouring charge, 0.58 eV (19% of the gap) under the search's, and other members may have such a form uncounted. DD-r²SCAN's rests on an extended curve.", "DD-r²SCAN": 0.05}, {"member": "N_O–v_In", "note": "Its own record has further notes. In N_O–v_In(+2), N has left its site. In N_O–v_In(+1), N has left its site.", "HSE06": 0.07, "r²SCAN": 0.01}, {"member": "Si_Ga–v_In", "note": "It lies on site 2 of In's 2 kinds (6 O at a mean 2.19 Å in the crystal). Its own record has further notes. HSE06's rests on an extended curve.", "HSE06": 0.07, "DD-r²SCAN": 0.0, "HISS": 0.01}, {"member": "Ga_Zn–v_In", "note": "It lies on site 1 of In's 2 kinds (6 O at a mean 2.19 Å in the crystal). Its own record has further notes. HSE06's and DD-r²SCAN's rest on an extended curve.", "HSE06": 0.05, "DD-r²SCAN": 0.0, "HISS": 0.0}, {"member": "Sn_Ga–v_In", "note": "It lies on site 2 of In's 2 kinds (6 O at a mean 2.19 Å in the crystal). Its own record has further notes. HSE06's and DD-r²SCAN's rest on an extended curve.", "HSE06": 0.05, "DD-r²SCAN": 0.0, "HISS": 0.0}, {"member": "Sn_In–v_In", "note": "It lies on site 2 of In's 2 kinds (6 O at a mean 2.19 Å in the crystal) and site 2 of In's 2 kinds (6 O at a mean 2.19 Å in the crystal). Its own record has further notes. HSE06's rests on an extended curve.", "HSE06": 0.07, "DD-r²SCAN": 0.0, "HISS": 0.0}]}]}